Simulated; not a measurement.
{"formula": "SrRh2P2", "space_group": "P3_221", "property": "effective masses", "method": {"name": "r²SCAN without spin–orbit coupling or phonons, as the bare bands' conductivity masses, averaged over each edge's carriers at 300 K", "program": "Our DFT code and BoltzTraP2 26.3.1", "known_error": "We have no test on the edges of a gap that may lie between d levels, whose masses depend strongly on the functional."}, "notes": ["A carrier's mass is the harmonic mean over directions.", "The distance to the next band is the least at one k-point, among the states within 0.1 eV of the edge.", "Coordinates of k are in the reciprocal axes of the conventional cell."], "caution": "Some of these results are doubtful; see the notes after them.", "structure": {"cell": {"a": 6.732, "c": 7.057}, "sites": [["Sr", "3a", 0.4005, 0, "2/3"], ["Rh", "3a", 0.8722, 0, "2/3"], ["Rh", "3b", 0.4838, 0, "1/6"], ["P", "6c", 0.1195, 0.7817, 0.0415]], "relaxed_in": "r²SCAN", "starting_structure": "a calculated one from the Open Quantum Materials Database"}, "values": {"electron_mass_mₑ": 0.49, "electron_masses_by_direction_mₑ": {"in the ab plane": 0.45, "along c": 0.6}, "electron_density_of_states_mass_mₑ": 0.46, "effective_density_of_conduction_states_at_300_K_per_cm3": 7.9e+18, "conduction_bottom_at": "Γ", "distance_to_the_next_conduction_band_eV": 0.22, "hole_mass_mₑ": 0.83, "hole_masses_by_direction_mₑ": {"in the ab plane": 1.3, "along c": 0.49}, "hole_density_of_states_mass_mₑ": 3.8, "effective_density_of_valence_states_at_300_K_per_cm3": 1.9e+20, "valence_top_at": "near k = (0.3, 0, 0.04)", "distance_to_the_next_valence_band_eV": 0.0}, "ground_state": {"method": "r²SCAN", "program": "our DFT code", "energy_above_hull_meV_per_atom": 0, "magnetic_order": "none"}, "notes_on_the_results": {"notes": ["The gap of these bands, 0.18 eV, is well under HSE06's with spin–orbit coupling, 0.41, but HSE06 can overstate the gaps of such compounds, so either may be the nearer.", "The remaining notes are on the crystal's structure and ground state.", "An estimate puts this formula's other structure higher. It rests on a stored DFT result in ABINIT's r²SCAN, shifted by a fit to the scale of our DFT code's r²SCAN. Only the shift depends on a structure that a learned potential relaxed.", "In r²SCAN, a gap as narrow as this crystal's is often half the real one, or less."]}, "run_times": {"this_property": ["Our DFT code, r²SCAN single point with band energies, 2 runs (15 atoms, 5×5×5 k-mesh): 18 s (bands at 1 k-point) and 25 s (bands at 27 k-points) on 4 vCPUs (AMD EPYC).", "Our DFT code, r²SCAN single point with band energies, 5 runs (15 atoms, 5×5×5 k-mesh): from 22 s (bands at 259 k-points) to 38 s (bands at 320 k-points) on 16 vCPUs, summing to 2.3 min.", "BoltzTraP2, band interpolation and Boltzmann transport (15 atoms, 6 bands, 680 irreducible k-points): 14 s on 4 vCPUs (AMD EPYC).", "Together these used 40 vCPU-minutes."]}}